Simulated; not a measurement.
{"formula": "RbSrNbS4", "space_group": "P2_1/m", "property": "refractive index and optical absorption", "method": {"name": "r²SCAN+rVV10 by independent particles, moved to HSE06's gap, without excitons, local fields, phonons or spin–orbit coupling", "program": "dft", "known_error": "In our tests on 54 crystals with direct gaps over 1.2 eV, it missed the refractive index measured below the gap by 3% on average, while Abbe numbers were about a quarter too high, and absorption near the edge was often only half the measured."}, "notes": ["The onsets share the error of HSE06's gap. In our tests on 150 semiconductors to which it gave 1 to 4 eV, HSE06 missed the measured gap by 0.3 eV on average, and was up to about 1 eV too narrow in ionic ones.", "The remaining notes are on the crystal's structure and ground state.", "The gap in r²SCAN+rVV10 is typically 20 to 30% too narrow, by our tests."], "values": {"refractive_index_at_long_wavelengths": 2.19, "electronic_permittivity": 4.81, "refractive_index_at_589_nm": 2.33, "refractive_index_at_589_nm_by_polarisation": {"nearly perpendicular to the ab plane": 2.28, "along b": 2.34, "at 3° from a": 2.37}, "birefringence_at_long_wavelengths": 0.074, "birefringence_at_589_nm": 0.092, "abbe_number": 11, "onset_of_direct_absorption_at_1_per_μm_eV": 3.37, "onset_above_band_gap_eV": 0.32, "onset_of_direct_absorption_at_10_per_μm_eV": 3.5, "direct_absorption_at_589_nm_per_μm": 0, "efficiency_of_an_ideal_solar_cell_0.5_μm_thick_by_direct_absorption_percent": 1.9}, "structure": {"cell": {"a": 6.971, "b": 6.867, "c": 8.994, "beta": 107.92}, "sites": [["Rb", "2e", 0.2214, 0.25, 0.4338], ["Sr", "2e", 0.2694, 0.25, 0.9483], ["Nb", "2e", 0.7127, 0.25, 0.8142], ["S", "2e", 0.9052, 0.25, 0.0684], ["S", "2e", 0.9108, 0.25, 0.6552], ["S", "4f", 0.502, 0.008, 0.2283]], "relaxed_in": "r²SCAN+rVV10", "starting_structure": "a calculated one from the Alexandria database"}, "ground_state": {"method": "r²SCAN+rVV10", "program": "dft", "energy_above_hull_meV_per_atom": 0, "magnetic_order": "none"}, "notes_on_the_results": {"notes": ["Every transition is moved up by 0.61 eV, which makes the least direct gap 3.07 eV, as in HSE06. That is also its band gap, to within 0.02 eV.", "The transition across r²SCAN+rVV10's least direct gap, at Γ, is forbidden or nearly so: its Kane energy 2|p|²/m is under 0.01 eV. The first transition at that point whose mean Kane energy is 1 eV or more lies 0.46 eV higher.", "Direct absorption that is under 1 per μm, but can still matter in a thick piece, begins at the least direct gap of 3.07 eV.", "Some polarisation reaches 1 per μm at 3.35 eV, and at 3.54 eV all of them do, a spread of 0.20 eV. The first polarisation lies along b and the last at 48° from a, 90° apart.", "Up to 10 eV, the mean ε₂, smoothed by 0.1 eV, has peaks of 6.0 at 4.0 eV, 6.4 at 5.1 eV, 5.1 at 6.6 eV and 4.0 at 9.2 eV.", "Sunlight (AM1.5G) offers 1.6 mA/cm² above the band gap of 3.06 eV, of which a film 500 nm thick on a mirror, with no reflection at its front, absorbs 0.7. With only the radiative loss of a perfect absorber with that gap, a film's efficiency would be 1.9%."]}, "run_times": {"this_property": ["HSE06 single point with band energies (14 atoms, 24 k-points, bands at 6 k-points): 20 s on 16 vCPUs (AMD EPYC).", "r²SCAN+rVV10 single point with independent-particle optics (14 atoms, 48 k-points, 149 bands, k·p interpolation between the k-points): 96 s on 4 vCPUs (Intel Xeon).", "r²SCAN+rVV10 single point with independent-particle optics (14 atoms, 48 k-points, 1 k-point for the optics, 47 empty bands): 44 s on 4 vCPUs (AMD EPYC).", "Together these used 15 vCPU-minutes."]}}